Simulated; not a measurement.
{"formula": "Rb2PtI2Cl4", "space_group": "I4/mmm", "property": "band gap", "method": {"name": "HSE06, without phonons or spin–orbit coupling, but for the values that name the coupling", "program": "dft", "known_error": "We have no test on such crystals, and in our tests on nine compounds of Pd, Pt or Ir without moments, none an oxide, fluoride or chloride, HSE06 missed the measured gap by 0.3 eV on average, either way."}, "notes": ["The change that spin–orbit coupling makes to the gap is from HSE06 made self-consistent with it.", "Coordinates of k are in the reciprocal axes of the conventional cell."], "values": {"band_gap_eV": 1.51, "gap_type": "indirect", "valence_top_at": "Γ", "conduction_bottom_at": "zone-boundary point k = (0, 0, 1)", "least_direct_gap_eV": 1.78, "least_direct_gap_at": "zone-boundary point k = (0.5, 0.5, 0)", "band_gap_with_spin_orbit_eV": 1.29, "least_direct_gap_with_spin_orbit_eV": 1.59}, "structure": {"cell": {"a": 7.638, "c": 9.462}, "sites": [["Rb", "4d", 0, 0.5, 0.25], ["Pt", "2a", 0, 0, 0], ["I", "4e", 0, 0, 0.2831], ["Cl", "8h", 0.2163, 0.2163, 0]], "relaxed_in": "r²SCAN+rVV10", "starting_structure": "a calculated one, made by putting other elements into a structure from the Materials Project or the Crystallography Open Database and relaxing it with the learned potential PET-OMat"}, "ground_state": {"method": "r²SCAN+rVV10", "program": "dft", "energy_above_hull_meV_per_atom": 20, "band_gap_eV": 0.85, "band_gap_with_spin_orbit_eV": 0.66, "magnetic_order": "none"}, "run_times": {"this_property": ["HSE06 single point with band energies (9 atoms, 75 k-points, bands at 3 k-points): 20 s on 16 vCPUs (AMD EPYC).", "HSE06 single point (9 atoms, 16 k-points): 10 s on 16 vCPUs (Intel Xeon).", "HSE06+SOC single point (9 atoms, 16 k-points): 47 s on 16 vCPUs (Intel Xeon).", "Together these used 21 vCPU-minutes."]}}